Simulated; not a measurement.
{"film": "amorphous InGaZnO₄ (cooled at 270 K/ps)", "defect": "two H in an oxygen vacancy", "method": "Plane-wave PAW DFT in VASP 6.6.1, with the potentials In_d, Ga_d_GW, Zn, O and H, at 450 eV, in a periodic amorphous cell of about 72 metal atoms, made self-consistent at the one k-point (¼, ¼, ¼). Each run begins with a rough one in PBEsol, which in a charged cell gives a BRMIX warning, as it starts from neutral atoms. Every run is a single point at a structure that r²SCAN relaxed in our DFT code, in a cell that a learned potential had quenched. A defect's structure is a minimum from a search about one site. It needn't be the lowest there, nor its charge the stable one. The cell has one defect for about 100 O, and a uniform background cancels any charge. Its O are matched to the perfect film's by the least movement, which also names any vacant site, and a distance from the defect is from the nearest of that site and its H. r²SCAN and LAK are meta-GGAs, and HSE06 is a screened hybrid. A quadrupole coupling, as NMR sees it, is C_Q = eQV_zz/h, where V_zz is the largest principal value in size of the electric field gradient at the nucleus, with the atoms at rest and no spin. η is that tensor's asymmetry, from 0 to 1, and near 1 the sign of C_Q means little. Q is 2.85783 for ²H, −25.58 for ¹⁷O, 772 for ¹¹⁵In, 107 for ⁷¹Ga and 122 for ⁶⁷Zn, in mb (Pyykkö, Mol. Phys. 116, 1328, 2018), the last good to 8%. The cores are frozen, so their polarisation is left out. The atoms described are any H, any hydroxyl's O, the nearest metal to any H on metal and, where electrons are trapped, the nearby metal or pair of metals whose spheres gain most s electrons in r²SCAN. Beside an H, those must also match the metals that hold the electrons in our DFT code. If that leaves no O or no metal, the most changed one is added, which is that within 4 Å whose 1s level the defect moves most, up or down. In, Ga and Zn count as bonded to O within 2.65, 2.35 and 2.5 Å, and to H within 2.45, 2.2 and 2.25, and H to O within 1.3.", "film's_making": "The film is modelled by 8 cubic, periodic and stoichiometric cells of 168 atoms, with no surface and no hydrogen of their own. A learned potential cooled each from a melt, at 270 K/ps from 1,900 to 700 K, at no pressure. r²SCAN relaxed the cells to zero pressure, though a cube keeps a shear stress of about 1 GPa, and aged them: it put a vacancy (neutral, and +2) or a proton at each O, or a hydride beside each metal atom, relaxed, undid that and relaxed again, and kept any form that was over 0.04 eV lower with no O–O or metal–metal bond. A wider search can still find lower ones. A sputtered or ALD film isn't made so, and its structure may differ.", "known_errors": "Against PySCF's r²SCAN with all electrons in 11 small molecules, the gradients at In, Ga and Zn were on average 10 to 12% too small with the usual potentials, and 2 to 4% with semicore ones, which free the next s and p shells. With either they were about 4% too small at O, and 3% too large at H. In four cells of amorphous InGaZnO₄, semicore potentials raised In's by 10%, Ga's by 9% and Zn's by 4%. No value here is corrected for that. In five defects' cells with the usual potentials, a cutoff of 600 eV or four k-points moved an element's in r²SCAN by under 1% on average. No larger cell was tried, and no second code has repeated a film.", "lab_check": "Against seven measured couplings of Zn, Ga and O in crystalline oxides and hydroxides, r²SCAN's median miss was 20%, which misses our bar of 15%, LAK's 20% and HSE06's 18%. r²SCAN's were 20 to 26% too small at three Ga, 43% at the one Zn, and up to 17% too large at three O. With semicore potentials, which we tried afterwards, its median miss was 18%. We found none at In or H, or in a film.", "series": "Quadrupole couplings: pairs of H in oxygen vacancies in amorphous InGaZnO₄ (cooled at 270 K/ps)", "cell": {"name": "cell 1, site 118", "atoms_with_no_defect": "In24 Ga24 Zn24 O96", "side_Å": 13.06, "film's_density_g/cm³": 5.75}, "charge": "+2", "hydrogen_is": "one H on metal and a hydroxyl", "metals_about_the_vacant_site_in_the_perfect_film": "In2GaZn", "atoms_within_4_Å_of_the_defect_or_described_below,_by_their_numbers_in_this_cell,_xyz_in_Å": "the vacant site: 0.12 0.00 -0.03; H 167: 0.00 0.00 0.00; H 168: -2.84 -0.16 -0.31; O 131: -2.39 0.56 -0.78; Ga 39: -0.52 0.43 -1.50; O 162: -4.44 -0.61 0.79; Zn 55: 2.30 -0.04 -0.05; In 17: -0.64 1.04 1.82; In 9: -0.12 -2.21 0.55; O 109: 1.57 0.28 -1.87; O 129: -1.20 -1.01 1.98; Zn 60: -4.00 -2.38 0.20; O 125: -1.98 -2.65 -0.42; O 83: 2.01 -1.69 0.87; In 13: -2.95 2.51 0.15; Zn 49: -3.18 1.34 -2.56; O 121: -0.83 2.63 0.43; Zn 57: -5.67 -0.13 -0.76; O 132: -3.23 1.66 2.04; O 144: 0.76 -2.60 -1.40; O 85: -0.87 -0.85 -2.80; O 143: -5.02 0.68 -2.31; O 110: 1.28 1.07 2.63; Ga 28: -4.44 0.32 2.38; O 159: -0.94 1.78 -2.69; O 134: 3.12 1.61 0.45; O 141: -3.71 3.02 -1.63; O 98: -5.77 -2.14 -0.97; In 10: 1.20 -1.55 -3.22; Ga 37: 2.26 1.92 -2.52; In 21: -1.36 -2.97 -2.48; Zn 71: 2.58 -2.92 -0.74; O 87: 1.30 3.34 -1.86", "nuclei": [{"nucleus": "²H of atom 167", "is": "an H on metal", "neighbours_(and_how_many_O_each_metal_has)": "Ga at 1.65 Å (4 O), In at 2.19 Å (4 O), In at 2.28 Å (5 O); nearest O at 2.46 and 2.53 Å", "C_Q_MHz": {"r²SCAN": 0.053, "LAK": 0.054, "HSE06": 0.054}, "η": {"r²SCAN": 0.23, "LAK": 0.25, "HSE06": 0.23}}, {"nucleus": "²H of atom 168", "is": "a hydroxyl's H", "neighbours_(and_how_many_O_each_metal_has)": "nearest O at 0.975 and 1.99 Å; its O has Ga at 2.01 Å (4 O), Zn at 2.09 Å (5 O), In at 2.23 Å (5 O)", "C_Q_MHz": {"r²SCAN": 0.267, "LAK": 0.267, "HSE06": 0.268}, "η": {"r²SCAN": 0.0, "LAK": 0.01, "HSE06": 0.0}}, {"nucleus": "¹⁷O of atom 131", "is": "a hydroxyl's O", "neighbours_(and_how_many_O_each_metal_has)": "Ga at 2.01 Å (4 O), Zn at 2.09 Å (5 O), In at 2.23 Å (5 O); H at 0.975 Å", "from_the_defect_Å": 0.98, "in_the_perfect_film": "Ga at 1.83 Å (4 O), Zn at 1.93 Å (4 O), In at 2.10 Å (5 O)", "moved_from_there_Å": 0.24, "in_the_perfect_film_in_r²SCAN": {"C_Q_MHz": -2.39, "η": 0.93}, "C_Q_MHz": {"r²SCAN": -5.82, "LAK": -6.04, "HSE06": -5.87}, "η": {"r²SCAN": 0.47, "LAK": 0.42, "HSE06": 0.49}}, {"nucleus": "⁷¹Ga of atom 39", "is": "the nearest metal to an H on metal", "neighbours": "O at 1.84, 1.86, 2.01 and 2.13 Å; H at 1.65 Å; nearest metal Zn at 3.00 Å", "from_the_defect_Å": 1.65, "in_the_perfect_film": "O at 1.83, 1.83, 1.86 and 1.86 Å; nearest metal Zn at 2.89 Å", "moved_from_there_Å": 0.36, "in_the_perfect_film_in_r²SCAN": {"C_Q_MHz": 15.8, "η": 0.56}, "C_Q_MHz": {"r²SCAN": -19.6, "LAK": -20.0, "HSE06": -20.1}, "η": {"r²SCAN": 0.59, "LAK": 0.6, "HSE06": 0.61}}], "other_atoms_within_4_Å": {"columns": "the atom (and its neighbours), its distance from the defect in Å, C_Q in MHz in the perfect film in r²SCAN, the same here in r²SCAN, LAK and HSE06, and η here in r²SCAN", "rows": ["O 162 (GaZn2) 1.99 4.99 4.52 4.28 4.64 0.73", "Zn 55 (3 O, was 4 O) 2.18 19.3 46.7 47.6 47.2 0.39", "In 17 (4 O and 1 H, was 5 O) 2.19 -144 -100 -101 -107 0.97", "In 9 (5 O and 1 H, was 6 O) 2.28 157 198 196 210 0.18", "O 109 (InGa2Zn, was InGaZn) 2.36 5.24 1.31 1.19 -1.46 0.99", "O 129 (In2Ga) 2.53 5.88 6.63 6.14 6.91 0.14", "Zn 60 (4 O) 2.55 -31.0 -36.5 -36.8 -38.3 0.83", "O 125 (In2GaZn) 2.63 -0.90 0.79 0.65 0.86 0.43", "O 83 (InZn3) 2.69 2.11 3.04 2.93 3.12 0.17", "In 13 (5 O) 2.71 -209 -336 -333 -361 0.24", "Zn 49 (5 O, was 4 O) 2.72 25.8 23.8 24.0 24.1 0.74", "O 121 (In3) 2.79 4.05 -4.07 -3.79 -4.31 0.89", "Zn 57 (4 O) 2.86 21.8 21.4 21.9 22.0 0.61", "O 132 (InGa2) 3.00 4.77 3.92 3.62 4.10 0.16", "O 144 (In3Zn) 3.01 3.72 3.68 3.39 3.85 0.47", "O 85 (In3Ga) 3.06 1.80 2.28 2.16 2.34 0.67", "O 143 (GaZn2) 3.07 -4.95 5.29 4.92 5.45 0.78", "O 110 (In2Ga) 3.09 3.78 4.30 3.89 4.51 0.60", "Ga 28 (4 O) 3.16 -7.9 -7.4 -7.6 -7.9 0.50", "O 159 (InGa2Zn, was InGa2) 3.36 4.63 -3.53 -3.37 -3.70 0.77", "O 134 (Ga2Zn) 3.44 5.44 5.32 5.03 5.47 0.18", "O 141 (InZn2, was InZn3) 3.55 1.87 4.38 4.08 4.58 0.81", "O 98 (GaZn3) 3.59 -4.43 -4.21 -4.11 -4.33 0.37", "In 10 (6 O) 3.70 -73 191 189 200 0.33", "Ga 37 (4 O) 3.80 12.8 -12.7 -12.7 -13.3 0.89", "In 21 (6 O) 3.84 151 -155 -154 -166 0.98", "Zn 71 (4 O) 3.88 21.4 26.5 26.9 27.1 0.34", "O 87 (Ga2Zn) 3.98 5.79 5.82 5.40 6.03 0.36"]}, "run_times": ["r²SCAN ground state, with core levels and field gradients, in VASP, 2 runs (168 to 169 atoms): 717 to 793 s each on 16 vCPUs (AMD EPYC).", "LAK ground state, with core levels and field gradients, in VASP (169 atoms): 839 s on 16 vCPUs (AMD EPYC).", "HSE06 ground state, with core levels and field gradients, in VASP (169 atoms): 3,127 s on 16 vCPUs (Intel Xeon)."]}